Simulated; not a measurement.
{"fragment": "CH2N", "formula": "CH2N", "face": "Co(0001)", "about": "Part of a network of reactions for the thermal atomic layer deposition of Co on itself. The slab was cut from the crystal at rev-vdW-DF2's lattice (a = 2.478, c = 4.003 Å), and is 6.0 Å thick, with its lowest 50% of atoms held. It's a magnet in rev-vdW-DF2, with up to 1.7 μB on an atom, and the learned potentials that proposed its structures take no spin. In rev-vdW-DF2's tests of this slab with Cl, CO and an adatom, a finer k-mesh than the energies' moved an energy of adsorption by up to 0.02 eV (1.2%), a wider cell (where the site was the same) by 0.01 eV (0.7%), and more held layers by 0.02 eV (0.9%), where the percentages are of those energies' mean size. r²SCAN+rVV10 makes the clean slab a stronger magnet than rev-vdW-DF2 does (1.80 μB an atom against 1.67), and can stand apart on it: counted from CH₄ and H₂, it puts a C atom 0.67 eV higher, against at most 0.13 on the pure metals without spin.", "method": "Plane-wave PAW DFT. rev-vdW-DF2 made the structures and vibrations, from starts that learned potentials proposed, and r²SCAN+rVV10, optB88-vdW and RPBE are single points on those structures. optB88-vdW is close kin to rev-vdW-DF2, so their agreement shows little, and RPBE has no dispersion, so it binds large fragments too weakly. A star marks what is adsorbed. Each fragment is alone in its cell on a clean face, where a film that grows is crowded and rough. Energies are electronic, with no zero-point energy unless they say so. The slab is Co64, with its lowest 32 atoms held, in a cell of 0.85 nm² by 22.5 Å, with a dipole correction. Its k-mesh is 2×2 shifted for structures and 3×3 shifted for energies, which are extrapolated from a Gaussian smearing of 0.2 eV. Each energy had a search for lower electronic states. rev-vdW-DF2's also tested for a magnet, and the other methods have spin only where it found one. Free molecules and solids were relaxed in rev-vdW-DF2 too, in cells and meshes of their own, and each method has one cutoff for them and the slab. Atoms count as bonded within 1.22 times the sum of their covalent radii plus 0.1 Å, and hollows of different stacking aren't told apart. Wavenumbers are with the slab held still, so by the reduced mass the stretch of a bond to one of its atoms is too low, by up to about half where that atom is much the lighter.", "search": "The learned potential PET-MAD relaxed 40 starts, which were made by docking it at random sites. It then tried 16 changes to the lowest. Another learned potential relaxed 96 more starts. DFT relaxed 2 of the proposed structures.", "known_errors": ["Against 9 binding energies of H, O and small molecules on Ru, Rh and Ir, derived from measurements, the mean absolute error was 0.33 eV (29% of the mean size) in rev-vdW-DF2, 0.49 (43%) in r²SCAN+rVV10, 0.33 (29%) in optB88-vdW and 0.29 (25%) in RPBE. In rev-vdW-DF2, all of them were too strong. RPBE's error is mostly that of NH₃ and two alkanes, which it binds too weakly or not at all. In rev-vdW-DF2, 7 differences between them of over 0.2 eV (0.61 on average) were 25% off, and 100% had the right sign. So rev-vdW-DF2 missed our pass mark (0.2 eV and 25%, with differences under 50% off and 85% right in sign). Trends between faces are barely tested. No measured case had a halogen, a precursor or a large ligand, or was on Mo or a compound.", "A random 75 early fragments were searched again, about three times as hard and from another seed. In rev-vdW-DF2 that found a state over 0.1 eV lower (3% of a mean formation energy) in 6 of them, by at most 0.8 eV. The larger ones among them had had about 50 to 65 starts on PET-MAD, where later ones have 112."], "first_starts_that_became_something_else_on_PET-MAD": {"HCN* + H*": 2}, "formation_energy_eV": {"reaction": "CH4(g) + NH3(g) → CH2N* + 2.5 H2(g)", "rev-vdW-DF2": 0.96, "r²SCAN+rVV10": 1.24, "optB88-vdW": 0.95, "RPBE": 1.87, "range": "0.92 eV, 73% of their mean size (0.29 eV without RPBE)", "signs": "agree"}, "in_rev-vdW-DF2": {"bonded": "C to 1 Co; N to 3 Co", "bonds_to_the_slab_Å": {"C1–Co(s)": [2.12], "N4–Co(s)": [1.86, 1.87, 1.92]}, "own_bonds_Å": {"C1–H2": 1.1, "C1–H3": 1.1, "C1–N4": 1.35}, "bader_charge_e": -0.65, "bader_charges_e": {"C1": 0.37, "H2": 0.05, "H3": 0.05, "N4": -1.13}, "work_function_eV": {"clean": 5.21, "with_it": 4.79}, "d_band_centre_of_the_bonded_atoms_when_clean_eV": -1.39, "moment_of_the_cell_μB": {"clean": 106.89, "with_it": 105.49}, "largest_move_of_a_slab_atom_Å": 0.1, "wavenumbers_cm-1": "156 207 353 406 421 606 876 1084 1271 1443 2976 3067", "poses_and_their_eV_above_it_on_the_structures_mesh": [["C to 1 Co; N to 3 Co", 0.0], ["C to 1 Co; N to 3 Co", 0.09]], "structure_Å": "C1 0.00 0.00 2.13; H2 0.93 0.26 2.65; H3 -0.93 0.26 2.65; N4 0.00 -1.00 1.23; Co(s) 0.00 0.53 0.08; Co(s) -1.28 -1.70 0.07; Co(s) 1.29 -1.70 0.07"}, "run_times": ["a search for a fragment's poses with the learned potential PET-MAD (68 atoms): 226 s on 16 vCPUs (Intel Xeon).", "relaxations with a learned potential, and not DFT (68 atoms): 8 s on one shared H100.", "rev-vdW-DF2 relaxation of a slab, 3 runs (64 to 68 atoms): 82 to 146 s each on 16 vCPUs (AMD EPYC, Intel Xeon).", "rev-vdW-DF2 single point on a slab, with a search for lower electronic states, 3 runs (64 to 68 atoms): 138 to 294 s each on 16 vCPUs (Intel Xeon).", "r²SCAN+rVV10 single point on a slab, with a search for lower electronic states, 2 runs (64 to 68 atoms): 241 to 594 s each on 16 vCPUs (AMD EPYC, Intel Xeon).", "optB88-vdW single point on a slab, with a search for lower electronic states, 2 runs (64 to 68 atoms): 159 to 277 s each on 16 vCPUs (AMD EPYC, Intel Xeon).", "RPBE single point on a slab, with a search for lower electronic states, 2 runs (64 to 68 atoms): 124 to 192 s each on 16 vCPUs (AMD EPYC).", "rev-vdW-DF2 force constants of an adsorbate by finite differences in the DFT code (68 atoms): 435 s on 16 vCPUs (AMD EPYC)."]}